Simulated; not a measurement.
{"material": "CrB₂ on β-Ga₂O₃(-201)", "family": "contacts to zinc oxide and gallium oxide", "design": {"semiconductor": "beta-Ga2O3", "face": "(-201)", "contact": "CrB2"}, "method": "Our DFT code. The contact is strained by up to 7% to fit the semiconductor's face, in up to eight orientations. For each, the learned potential PET-MAD searches where the two crystals end and how their outer atoms lie. Cells are ranked by its interface energy plus its energy for straining 1 nm of the contact. The lowest four, of those within 0.4 J/m² of the lowest, are relaxed in r²SCAN with PAW at 480 eV. Each alternates semiconductor and contact, with no vacuum and two interfaces, which are searched separately. Unless the face is polar, its barrier is the mean of the two. The electrostatic potential in the semiconductor's middle places the bulk's HSE06 band edges against r²SCAN's Fermi level, and the result is the mean over the cells. A cell's k-mesh is shifted to leave out the zone's centre and its other high-symmetry points, so that r²SCAN's narrow gap holds the Fermi level back less. VASP supplied the edges' small steps from the k-mesh to the true extrema, and the valence edge's rise by spin–orbit coupling.", "check_against_measurements": {"summary": "This method failed its comparison with measurements on such contacts. Against published electron barriers of 28 contacts on ZnO and β-Ga₂O₃, it was 0.57 eV off (root mean square), and 0.28 eV too low on average. The difference between two contacts was 0.75 eV off, which is worse than the 0.25 eV of predicting none, as it makes barriers vary with the metal far more than measured ones do. Compounds and interface energies are unchecked. That comparison came before the search was made to favour stoichiometric faces, and a rerun of most of its cases was still worse than predicting none. The calculated gaps of ZnO and β-Ga₂O₃ are only 2.50 and 4.19 eV, against a measured 3.35 (as quoted in Allen's thesis, University of Canterbury, 2008) and 4.88 (as quoted by Mock et al., Physical Review B 96, 245205, 2017), so hole barriers are probably too low. So these values are this method's, and aren't known to be a real contact's.", "properties": {}}, "no_result": "2 of its 2 cells gave no result, as their electrons didn't reach self-consistency, their distances or energies were impossible, or their runs were lost.", "run_times": ["structure search with the learned potential PET-MAD, 2 runs (171 to 174 atoms): 1,265 to 1,339 s each on 16 vCPUs (AMD EPYC).", "r²SCAN relaxation in our DFT code, with no result: 2,756 s on 16 vCPUs (AMD EPYC).", "r²SCAN relaxation in our DFT code (171 atoms): 4,541 s on 16 vCPUs (AMD EPYC).", "a step, with no result: 16,213 s on 16 vCPUs (Intel Xeon)."]}